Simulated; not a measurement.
{"material": "amorphous SiO₂/largely crystalline HfO₂ with an oxide layer of 50% Cs and 50% Gd", "family": "dipole layers between amorphous silica and largely crystalline hafnia", "design": {"dopant": "Gd", "codopant": "Cs", "share": 50}, "added_cations_1e14_per_cm2": {"Cs": 3.63, "Gd": 3.63}, "method": "Learned potentials made this structure. NEP89 quenched the two films, and PET-MAD relaxed them, and then, with every mass set to 25 u, melted the middle of the stack at 5000 K, held it at 3200 K for 4.5 ps, cooled it to 1400 K in 9 ps and then to 100 K, and relaxed it. r²SCAN in VASP at 420 eV (PAW, Γ point, dipole correction) then relaxed it for up to 12 steps, towards 0.12 eV/Å. Atoms tagged 0 stayed where the potentials put them, and those tagged 2 moved as one body. A threshold shift is the vacuum step of a blank, which is the same stack with a layer of HfO₂, less this stack's. The learned potential is poor for open 4f shells, so it melted Y in place of Gd, and only the DFT relaxation tells the two apart. There Gd is trivalent, with its 4f electrons held in the core, so their levels are left out of the gap. Our DFT code has no PAW file of Eu, Gd or Yb with 4f in the core, so VASP calculated these cells. The undoped ones are our DFT code's.", "check_against_measurements": "This method missed its check: for six elements, differences between mean shifts were 0.32 V off, where 0.25 was allowed and predicting no change gives 0.44. That supports a large change's direction, and not its size. The other quantities are unchecked. No measured shift was compared for Cs. Measured with Gd alone, in other stacks: about −0.35 V from a cap of unknown dose, though +0.11 V without the gate's silicon overlayer (Caraveo-Frescas et al., Applied Physics Letters, 2012).", "limits": "There is no silicon channel, gate metal or fixed charge, and the layer was put at the interface by hand. The potentials have no explicit long-range electrostatics. PET-MAD's energies favour large dipoles more than r²SCAN's do, so it probably exaggerates differences between layers. The slab's free faces can set its gap. The melt's height is fixed by an assumed volume for each oxide, which the added thickness mostly repeats.", "note": "This is one small glass. Its step scatters from glass to glass by 0.6 to 1.2 V, depending on the layer, so only the mean of many is a prediction. A state's shares are of its weight inside VASP's PAW spheres, and another division would give other shares.", "zero_of_the_shifts": "The blank only adds HfO₂ to HfO₂, which should shift nothing, yet its vacuum step lies 0.26 ± 0.05 V from that of the stack with no layer, for an unknown cause. So the zero of these shifts is unsure by about that much, and those from the blank were mostly more negative than the measured ones.", "threshold_shift_of_all_cells_V": {"mean": -1.103, "standard_error": 0.09, "cells": 126, "mean_from_the_stack_with_no_layer": -0.842}, "r2SCAN": {"vacuum_step_hafnia_less_silica_eV": 1.997, "slab_gap_eV": 1.915, "highest_filled_state_shares": {"O": 0.91, "Si": 0.0, "Hf": 0.08, "Cs": 0.0, "Gd": 0.01}, "lowest_empty_state_shares": {"O": 0.6, "Si": 0.38, "Hf": 0.0, "Cs": 0.02, "Gd": 0.0}, "threshold_shift_V": -3.49, "largest_force_left_eV_per_angstrom": 0.234, "dopants": {"Cs": {"effective_coordination_number": 4.79, "oxygen_bond_angstrom": 3.054, "share_of_its_oxygens_on_Si": 0.44, "share_of_its_oxygens_on_Hf": 0.56}, "Gd": {"effective_coordination_number": 5.12, "oxygen_bond_angstrom": 2.288, "share_of_its_oxygens_on_Si": 0.05, "share_of_its_oxygens_on_Hf": 0.95}}, "Si_O_Si_bridges": 47, "oxygens_on_one_Si": 2, "O_O_bonds": 0}, "HSE06_on_that_structure": {"slab_gap_eV": 2.876}, "structure_from_the_learned_potentials": {"cell_angstrom": [10.5, 10.5, 30.0], "elements": "O Si Si O O Si Si O O Si O O Si O O O O O Si O O O O O O O O O Si O O Si O O O Si Si O O O Si O O O Si O O Si O O Si Si Si O Si O O O O Si O O Si Si Si O Si Si O O O O Hf Hf O Hf Hf O O O Hf Hf O O O O O O O O O O Hf O O O Hf Hf Hf O O O O O O Hf O Hf O O O O O O O O O Hf Hf Hf O O O Hf O O O Hf O O Hf Hf Hf O O Hf O O Hf O O Hf O Hf Cs O Cs O Cs O O O Gd O Gd Gd Cs O Gd O", "tags": "1000101111101001001100001010101011101111000010000101110001101010001001101211121122121222121222211212211122211212112222212111111212112122221111221111111111111111", "positions_angstrom": [[10.188, 0.045, 9.993], [2.773, 7.508, 6.106], [5.548, 6.995, 6.91], [3.584, 1.217, 7.851], [2.667, 1.57, 10.438], [3.217, 6.475, 8.616], [10.438, 4.994, 10.603], [2.822, 2.254, 13.175], [4.332, 10.111, 9.922], [4.492, 9.739, 11.517], [8.29, 2.512, 9.238], [2.497, 7.604, 7.705], [2.378, 1.248, 12.059], [8.548, 8.969, 5.948], [0.393, 4.509, 6.684], [10.2, 8.879, 12.061], [6.854, 7.806, 7.422], [10.115, 5.268, 9.047], [3.878, 1.117, 9.442], [4.508, 8.132, 11.804], [9.142, 8.653, 8.518], [6.147, 5.694, 6.148], [2.276, 0.732, 5.718], [8.913, 0.657, 7.485], [1.439, 4.466, 10.948], [10.33, 0.14, 5.341], [0.766, 0.878, 12.208], [8.212, 4.478, 7.392], [10.112, 10.439, 11.628], [4.796, 1.503, 5.568], [9.237, 4.044, 11.174], [2.027, 4.667, 6.638], [2.886, 6.531, 10.17], [8.605, 0.225, 12.158], [5.178, 2.071, 9.784], [0.05, 9.358, 8.938], [5.361, 3.661, 9.564], [3.212, 10.327, 12.273], [5.962, 10.33, 11.985], [1.913, 7.674, 12.304], [6.69, 4.342, 6.849], [7.545, 0.778, 5.224], [4.416, 7.71, 5.954], [2.776, 3.269, 6.228], [7.24, 0.62, 11.388], [5.593, 3.934, 7.991], [2.401, 5.958, 5.67], [9.656, 5.201, 7.5], [9.346, 6.672, 6.889], [7.259, 2.229, 11.639], [8.824, 0.057, 5.953], [2.934, 5.116, 11.005], [0.651, 7.794, 11.355], [0.891, 8.284, 9.828], [1.202, 10.078, 6.046], [2.55, 5.073, 8.126], [4.798, 6.534, 8.27], [10.273, 6.418, 11.365], [4.053, 4.263, 10.253], [6.364, 1.635, 5.982], [6.687, 4.306, 10.306], [6.475, 1.238, 7.564], [7.924, 3.286, 10.613], [3.366, 1.736, 6.335], [7.773, 1.135, 8.547], [0.888, 9.844, 7.636], [3.42, 7.268, 12.719], [8.456, 7.984, 7.214], [6.737, 3.186, 5.736], [3.65, 7.486, 14.248], [7.377, 0.187, 9.814], [1.851, 8.677, 5.452], [4.691, 4.333, 20.407], [4.611, 2.237, 24.35], [2.877, 4.967, 21.092], [2.899, 1.192, 19.11], [3.399, 8.78, 15.762], [2.86, 1.089, 24.774], [7.076, 10.041, 18.265], [4.573, 10.421, 19.115], [2.858, 10.155, 23.246], [6.363, 10.153, 23.245], [6.43, 5.068, 21.148], [4.61, 3.49, 22.768], [7.923, 5.41, 18.954], [6.363, 8.78, 24.715], [9.861, 8.78, 24.726], [8.121, 8.742, 22.763], [6.359, 9.937, 21.143], [2.858, 6.342, 24.775], [1.269, 5.315, 18.676], [4.611, 0.766, 22.959], [9.858, 4.9, 23.251], [8.11, 6.018, 22.955], [6.361, 1.088, 24.773], [1.727, 10.129, 15.813], [0.857, 9.134, 20.39], [4.61, 7.488, 24.346], [6.138, 1.3, 18.773], [1.102, 8.742, 22.763], [8.113, 3.492, 22.766], [10.067, 7.242, 20.826], [9.355, 3.031, 18.594], [4.744, 7.521, 19.668], [1.109, 0.769, 22.957], [2.857, 4.901, 23.253], [4.609, 6.015, 22.96], [1.03, 5.808, 20.6], [9.87, 9.097, 18.9], [6.362, 3.53, 24.721], [1.283, 2.442, 19.377], [8.112, 0.769, 22.954], [7.475, 7.813, 19.912], [2.034, 7.506, 20.121], [1.109, 3.491, 22.77], [2.856, 8.781, 24.714], [6.36, 6.34, 24.773], [8.112, 2.236, 24.348], [6.36, 4.902, 23.25], [4.592, 9.16, 20.638], [4.611, 8.74, 22.763], [3.513, 5.639, 12.422], [6.694, 2.536, 17.333], [8.243, 6.198, 20.705], [1.801, 7.705, 16.844], [9.819, 4.698, 21.083], [9.644, 4.34, 16.453], [8.112, 7.488, 24.346], [4.694, 5.14, 18.624], [9.856, 3.528, 24.724], [0.446, 9.151, 17.092], [8.131, 9.746, 19.915], [1.107, 7.489, 24.347], [7.747, 1.372, 19.973], [9.857, 6.336, 24.775], [9.86, 10.15, 23.248], [9.86, 1.085, 24.776], [1.108, 6.016, 22.959], [0.6, 3.661, 17.71], [1.677, 3.116, 16.218], [9.879, 10.452, 21.095], [7.95, 4.131, 17.413], [2.86, 3.531, 24.726], [1.109, 2.235, 24.352], [9.462, 6.43, 14.662], [9.47, 8.834, 15.991], [4.489, 4.548, 15.528], [6.955, 5.604, 16.502], [7.226, 7.348, 10.715], [1.658, 10.109, 18.743], [4.562, 7.714, 16.956], [4.664, 2.431, 19.889], [9.664, 2.354, 20.542], [3.62, 1.669, 17.421], [2.799, 1.45, 15.415], [3.116, 6.732, 18.366], [7.324, 0.111, 15.385], [2.756, 10.08, 21.097], [6.346, 6.985, 18.095], [4.357, 10.344, 15.213]]}, "structure_after_r2SCAN": {"cell_angstrom": [10.5, 10.5, 30.0], "elements": "O Si Si O O Si Si O O Si O O Si O O O O O Si O O O O O O O O O Si O O Si O O O Si Si O O O Si O O O Si O O Si O O Si Si Si O Si O O O O Si O O Si Si Si O Si Si O O O O Hf Hf O Hf Hf O O O Hf Hf O O O O O O O O O O Hf O O O Hf Hf Hf O O O O O O Hf O Hf O O O O O O O O O Hf Hf Hf O O O Hf O O O Hf O O Hf Hf Hf O O Hf O O Hf O O Hf O Hf Cs O Cs O Cs O O O Gd O Gd Gd Cs O Gd O", "tags": "1000101111101001001100001010101011101111000010000101110001101010001001101211121122121222121222211212211122211212112222212111111212112122221111221111111111111111", "positions_angstrom": [[10.216, 0.065, 9.976], [2.773, 7.508, 6.106], [5.548, 6.995, 6.91], [3.584, 1.217, 7.851], [2.629, 1.614, 10.356], [3.217, 6.475, 8.616], [10.462, 5.021, 10.614], [2.874, 2.508, 12.966], [4.339, 10.149, 9.918], [4.496, 9.802, 11.525], [8.298, 2.524, 9.212], [2.497, 7.604, 7.705], [2.391, 1.379, 12.004], [8.548, 8.969, 5.948], [0.393, 4.509, 6.684], [10.244, 8.928, 12.046], [6.854, 7.806, 7.422], [10.115, 5.268, 9.047], [3.88, 1.143, 9.441], [4.482, 8.198, 11.799], [9.142, 8.653, 8.518], [6.147, 5.694, 6.148], [2.276, 0.732, 5.718], [8.913, 0.657, 7.485], [1.459, 4.51, 10.982], [10.33, 0.14, 5.341], [0.79, 0.958, 12.181], [8.212, 4.478, 7.392], [10.152, 10.494, 11.622], [4.796, 1.503, 5.568], [9.257, 4.063, 11.164], [2.027, 4.667, 6.638], [2.874, 6.532, 10.167], [8.64, 0.251, 12.146], [5.171, 2.11, 9.781], [0.05, 9.358, 8.938], [5.366, 3.702, 9.586], [3.233, 10.466, 12.25], [5.989, 10.345, 11.961], [1.93, 7.71, 12.343], [6.69, 4.342, 6.849], [7.545, 0.778, 5.224], [4.416, 7.71, 5.954], [2.776, 3.269, 6.228], [7.263, 0.638, 11.393], [5.593, 3.934, 7.991], [2.401, 5.958, 5.67], [9.656, 5.201, 7.5], [9.346, 6.672, 6.889], [7.275, 2.248, 11.616], [8.824, 0.057, 5.953], [2.964, 5.153, 11.084], [0.696, 7.825, 11.36], [0.92, 8.301, 9.821], [1.202, 10.078, 6.046], [2.55, 5.073, 8.126], [4.798, 6.534, 8.27], [10.303, 6.455, 11.359], [4.086, 4.332, 10.288], [6.364, 1.635, 5.982], [6.714, 4.334, 10.294], [6.475, 1.238, 7.564], [7.946, 3.306, 10.595], [3.366, 1.736, 6.335], [7.773, 1.135, 8.547], [0.888, 9.844, 7.636], [3.448, 7.361, 12.807], [8.456, 7.984, 7.214], [6.737, 3.186, 5.736], [3.76, 7.74, 14.29], [7.399, 0.203, 9.814], [1.851, 8.677, 5.452], [5.458, 4.938, 20.589], [5.382, 2.928, 24.461], [3.657, 5.634, 21.216], [3.674, 1.749, 19.124], [3.917, 9.195, 15.732], [3.631, 1.78, 24.885], [7.868, 10.641, 18.497], [5.354, 11.087, 19.263], [3.629, 10.846, 23.357], [7.134, 10.844, 23.356], [7.193, 5.714, 21.266], [5.382, 4.181, 22.879], [8.705, 6.164, 19.058], [7.134, 9.471, 24.826], [10.632, 9.47, 24.837], [8.893, 9.433, 22.874], [7.081, 10.661, 21.251], [3.63, 7.032, 24.886], [2.033, 5.877, 18.865], [5.382, 1.456, 23.07], [10.629, 5.59, 23.362], [8.881, 6.709, 23.066], [7.133, 1.779, 24.884], [2.35, 10.629, 15.933], [1.643, 9.754, 20.551], [5.381, 8.179, 24.458], [6.978, 1.895, 19.083], [1.874, 9.433, 22.874], [8.884, 4.183, 22.877], [10.839, 7.904, 20.951], [10.107, 3.736, 18.868], [5.506, 8.26, 19.685], [1.881, 1.46, 23.068], [3.628, 5.592, 23.364], [5.38, 6.706, 23.071], [1.8, 6.466, 20.764], [10.612, 9.723, 19.082], [7.133, 4.221, 24.832], [2.068, 2.988, 19.472], [8.884, 1.46, 23.066], [8.189, 8.468, 20.151], [2.807, 8.135, 20.27], [1.88, 4.182, 22.882], [3.627, 9.472, 24.826], [7.131, 7.031, 24.884], [8.884, 2.926, 24.459], [7.131, 5.593, 23.361], [5.344, 9.815, 20.774], [5.383, 9.431, 22.874], [3.55, 5.742, 12.473], [7.485, 3.149, 17.638], [9.015, 6.857, 20.848], [2.404, 8.232, 16.948], [10.593, 5.39, 21.233], [10.391, 4.934, 16.657], [8.883, 8.179, 24.457], [5.476, 5.79, 18.82], [10.627, 4.219, 24.835], [1.114, 9.716, 17.282], [8.924, 10.352, 20.162], [1.878, 8.18, 24.458], [8.598, 1.965, 20.214], [10.628, 7.027, 24.886], [10.632, 10.841, 23.359], [10.631, 1.776, 24.887], [1.879, 6.707, 23.07], [1.34, 4.226, 17.915], [2.292, 3.604, 16.352], [10.676, 11.06, 21.252], [8.718, 4.784, 17.632], [3.631, 4.221, 24.837], [1.881, 2.926, 24.464], [10.458, 7.015, 14.945], [10.134, 9.49, 16.146], [5.298, 4.74, 16.118], [7.718, 6.173, 16.611], [7.359, 7.261, 11.894], [2.435, 10.659, 18.836], [5.222, 8.303, 16.892], [5.393, 3.08, 19.94], [10.473, 3.01, 20.84], [4.3, 2.116, 17.361], [3.326, 1.936, 15.4], [3.864, 7.342, 18.499], [7.796, 0.585, 15.654], [3.519, 10.726, 21.21], [7.138, 7.723, 18.196], [4.837, 10.681, 14.937]]}, "run_times": ["melt and quench of 2 cells with the learned potential PET-MAD, 64 runs (160 atoms): 2,176 to 5,678 s each on 4 vCPUs (AMD EPYC, Intel Xeon).", "r²SCAN relaxation in VASP, 126 runs (160 atoms): 1,190 to 7,216 s each on 16 vCPUs (AMD EPYC, Intel Xeon).", "HSE06 single point in VASP, 4 runs (160 atoms): 1,273 to 1,780 s each on 16 vCPUs (AMD EPYC, Intel Xeon)."]}